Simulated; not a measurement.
{"formula": "CaPt2Al5", "space_group": "Immm", "property": "orbital make-up of the electronic states", "method": {"name": "r²SCAN, with Löwdin's projections of the states", "program": "our DFT code", "known_error": "In our tests on 61 crystals, our DFT code and VASP agreed within 0.05 eV on a centre and 1 point on a share nine times in ten, but another choice of orbitals often changes a share by 10 to 60% of itself, and typically moves a centre by 0.1 eV, or by 0.3 for an early metal's d and 0.7 for a metal's p."}, "notes": ["Our DFT code projects the states on free atoms' orbitals, made orthogonal by Löwdin's method, and our own script averages over energy, so counts and shares are approximate.", "A shell's centre is the mean energy of the middle 80% of its filled states, over all its element's atoms, and its marks are the means around their 10% and 90% points. Its count includes its share of the bonds, so a formally empty shell has one too.", "Energies are from the Fermi level, and states are counted down to −12 eV, or −17 for Al 3p. A shell may have gaps between its marks, so its centre is a mean and needn't be a level. Weight in a distant band can pull a mark far out, and the centre too.", "Densities of states are of both spins, and are converged to about 5%, except beside narrow peaks and in dips. Those at the Fermi level are averaged over about 0.1 eV, so beside a steep edge they take in its tail.", "The rest of the states lies in shells that aren't named, such as most elements' outer s, or in no orbital, as between the atoms. Most metals' empty p shells aren't projected on, so their neighbours' counts and shares take in part of that weight.", "The empty d shell of Ca is projected on for the shares, and not for the counts.", "The d shell of Ca is wide enough to take in part of the neighbours' states, so its weight at the Fermi level can be too high.", "These states are calculated without spin–orbit coupling, which would split Pt 5d."], "values": {"filled_shells": {"Pt 5d": {"electrons_per_atom": 9.1, "centre_eV": -4.4, "lower_mark_eV": -5.8, "upper_mark_eV": -2.5}, "Al 3p": {"electrons_per_atom": 2.3, "centre_eV": -3.66, "lower_mark_eV": -7.9, "upper_mark_eV": -0.6}}, "states_at_the_fermi_level_per_eV_per_atom": 0.27, "mean_states_per_eV_per_atom_in_ranges_from_the_fermi_level": {"−1.5 to 0 eV": 0.42, "−0.3 to 0 eV": 0.35, "0 to 0.3 eV": 0.23, "0 to 1.5 eV": 0.26}, "shares_at_the_fermi_level_percent": {"Al 3p": 57, "Pt 5d": 14, "Ca 3d": 10, "the rest": 19}, "states_at_the_fermi_level_per_eV_per_atom_of_its_element": {"Ca 3d": 0.21, "Pt 5d": 0.15, "Al 3p": 0.25}}, "structure": {"cell": {"a": 4.015, "b": 7.392, "c": 9.839}, "sites": [["Ca", "2a", 0, 0, 0], ["Pt", "4j", 0.5, 0, 0.2557], ["Al", "2d", 0.5, 0, 0.5], ["Al", "8l", 0, 0.1894, 0.3458]], "relaxed_in": "r²SCAN", "starting_structure": "a calculated one from the Open Quantum Materials Database"}, "ground_state": {"method": "r²SCAN", "program": "our DFT code", "energy_above_hull_meV_per_atom": 48, "magnetic_order": "none"}, "notes_on_the_results": {"notes": ["Within 1.5 eV of the Fermi level the density of states, per eV and atom and averaged over about 0.1 eV, is highest (0.47) at the lower end of that range. Within 1.5 eV of the Fermi level it is lowest (0.23) at +0.25 eV."]}, "run_times": {"this_property": ["Our DFT code, r²SCAN single point with density of states, 2 runs (8 atoms, 10×10×10 k-mesh, 19×19×19 k-mesh for the density of states): 33 to 39 s each on 16 vCPUs (Intel Xeon).", "Of these, the runs added for the analysis of the shells (methods run: r²SCAN) used 8.8 vCPU-minutes.", "Of these, the runs added for the analysis of the Fermi level (methods run: r²SCAN) used 10 vCPU-minutes.", "A calculation may also rest on runs that weren't added for it."]}}